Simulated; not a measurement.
{"formula": "CsP7", "space_group": "Pbcm", "property": "relaxed structure and formation energy", "method": {"name": "r²SCAN+rVV10", "program": "dft", "known_error": "On compounds with a large volume per atom in our tests, it missed measured formation enthalpies by 0.06 eV per atom and volumes by 1.7% on average. Its competing phases and elements may have used one too. Put on one zero, their energies agreed within 0.13 meV per atom in nine of ten, but about one magnetic run in fifty ended in another state."}, "notes": ["The hull is built from a list of measured and predicted phases of these elements, in the same method. Most of those were relaxed by a learned potential and then loosely by DFT, which in a few left the potential's cell as it was.", "A label such as P1 counts that element's sites, in the structure's order.", "The formation energy is relative to bcc Cs and black P (measured enthalpies usually start from red P or else from white P, which lies higher).", "The gap in r²SCAN+rVV10 is typically 20 to 30% too narrow, by our tests."], "values": {"formation_energy_eV_per_atom": -0.259, "energy_above_hull_meV_per_atom": 0, "cohesive_energy_eV_per_atom": 3.46, "band_gap_eV": 1.4, "gap_is_direct": true, "least_direct_gap_eV": 1.4, "density_g_per_cm3": 2.78, "volume_Å3_per_atom": 26.1, "magnetic_order": "none", "dimensions_of_bonding": 3, "is_polar": false, "nearest_neighbours_Å": {"P–P": 2.14, "Cs–P": 3.6}, "neighbours": {"Cs": "12 P at 3.60 to 4.05 Å [2 more P at 4.46 Å]", "P1": "3 P (1 at 2.14 and 2 at 2.24 Å) and 2 Cs at 3.68 Å", "P2": "2 P at 2.14 Å (99° apart) and 2 Cs at 3.60 Å", "P3": "3 P (1 at 2.14 and 2 at 2.21 Å) and 2 Cs at 4.05 Å", "P4": "3 P (1 at 2.21 and 2 at 2.24 Å) and 2 Cs at 3.80 and 3.86 Å", "P5": "3 P (2 at 2.21 and 1 at 2.22 Å) and 1 Cs at 3.72 Å"}, "lowest_mixture_of_other_formulas": [{"formula": "CsP11", "space_group": "P2_1/m", "share_of_atoms": 0.5, "formation_energy_eV_per_atom": -0.174, "structure_is_by_analogy": true}, {"formula": "CsP5", "space_group": "Pmc2_1", "share_of_atoms": 0.5, "formation_energy_eV_per_atom": -0.329, "structure_is_from": "OQMD"}], "energy_above_that_mixture_meV_per_atom": -7}, "structure": {"cell": {"a": 9.086, "b": 9.469, "c": 9.708}, "sites": [["Cs", "4c", 0.2132, 0.25, 0], ["P", "4d", 0.0836, 0.686, 0.25], ["P", "4d", 0.2516, 0.5283, 0.25], ["P", "4d", 0.4419, 0.6624, 0.25], ["P", "8e", 0.1646, 0.6242, 0.6348], ["P", "8e", 0.3964, 0.6772, 0.5898]], "relaxed_in": "r²SCAN+rVV10", "before_relaxation": {"source": "a calculated one from the Materials Project", "space_group": "Pbcm", "cell": {"a": 9.301, "b": 9.694, "c": 9.745}, "sites": [["Cs", "4c", 0.2132, 0.25, 0], ["P", "4d", 0.0875, 0.6844, 0.25], ["P", "4d", 0.2514, 0.5309, 0.25], ["P", "4d", 0.4362, 0.6618, 0.25], ["P", "8e", 0.1662, 0.6304, 0.6358], ["P", "8e", 0.3923, 0.6813, 0.5909]]}}, "notes_on_the_results": {"notes": ["DFT reaches this structure both by itself and after a learned potential has taken the relaxation's first steps. No distortion of lower symmetry was looked for, except any that an order of spins or orbitals brings, so the crystal may be unstable against one.", "No other structure of this formula was found to lie lower.", "The relaxed crystal is itself among the listed phases, one from the Materials Project, and the Materials Project or the COD lists a sample in its space group.", "No moments survive from a start with parallel spins.", "The band gap is direct, at Γ. The conduction bands are as low at a point near k = (0, 0, 0.17), to within 0.01 eV. Here k is in the reciprocal axes of the conventional cell."]}, "run_times": {"relaxation_and_ground_state": ["The learned potential PET-MAD, first guess at the structure, which DFT may not use (32 atoms): 17 s on 4 vCPUs (AMD EPYC).", "r²SCAN+rVV10 single point, 3 runs (32 atoms): from 12 s (54 k-points) to 15 s (3×3×3 k-mesh, spin-polarised) on 16 vCPUs (AMD EPYC), summing to 41 s.", "r²SCAN+rVV10 relaxation, 2 runs (32 atoms): 13 s (8 k-points, 7 steps) and 22 s (3×3×3 k-mesh, 9 steps) on 16 vCPUs (AMD EPYC).", "r²SCAN+rVV10 single point with band energies, 2 runs (32 atoms, 3×3×3 k-mesh): 9 s (bands at 4 k-points) and 20 s (bands at 47 k-points) on 16 vCPUs (AMD EPYC).", "Together these used 29 vCPU-minutes."]}}